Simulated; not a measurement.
{"formula": "Sr3Mg2Cu2As4", "space_group": "P-3m1", "property": "point defect", "of": {"defect": "Li on Sr's site", "site": ["Sr", "2c", 0, 0, 0.265]}, "method": {"name": "HSE06 supercell at one k-point, with the atoms held where r²SCAN left them after a search in PBEsol, and corrected for its size", "program": "VASP 6.6.1, with our DFT code for the band gap and the permittivities, and pydefect 0.10.1 for the correction"}, "notes": ["Only the nearest neighbours are listed, so longer bonds may be left out.", "A shallow level's depth isn't the hybrid's own, since the model takes its mass and permittivity from the study in r²SCAN."], "caution": "Some of these results are doubtful; see the notes after them.", "values": {"host_band_gap_eV": 1.0, "stable_charges": [0, -1], "transition_levels": [{"charges": "0/-1", "above_valence_band_eV": 0.02, "below_conduction_band_eV": 0.98, "kind": "shallow acceptor"}]}, "structure": {"cell": {"a": 4.317, "c": 15.979}, "sites": [["Sr", "1a", 0, 0, 0], ["Sr", "2c", 0, 0, 0.265], ["Mg", "2d", "1/3", "2/3", 0.4405], ["Cu", "2d", "1/3", "2/3", 0.867], ["As", "2d", "1/3", "2/3", 0.1325], ["As", "2d", "1/3", "2/3", 0.6113]], "relaxed_in": "r²SCAN", "starting_structure": "a calculated one from the Alexandria database"}, "ground_state": {"method": "r²SCAN", "program": "our DFT code", "energy_above_hull_meV_per_atom": 7, "magnetic_order": "none"}, "notes_on_the_results": {"notes": ["Charges from +1 to −1 were calculated, in a supercell of 77 atoms whose images lie 11.4 Å apart. There, at one mean-value k-point, away from Γ, VASP relaxed ten defect structures with PBEsol, and then, with r²SCAN, the best at each charge that the defect held. A relaxation stops, often at its first step in the second functional, once it is predicted to gain under 4 meV more in the first or 8 meV in the second, and that gain is counted. One that runs out of steps may have up to 50 meV left. The size correction (after Kumagai and Oba) uses a static permittivity of 15.8 to 16.1 by axis. Of two sites it is on the one that is lowest at a charge of −1, by 0.03 eV in PBEsol. Its other charges were started only there, and on another site its levels may differ.", "VASP then ran HSE06 on two of the defect's structures and on the perfect cell, with the atoms held. Those are the states that were stable in r²SCAN or might become so, and the hybrid hasn't tested any other charge. The valence-band top is the perfect cell's highest level, moved by r²SCAN's step from its k-point to the true top, and the gap of 1.0 eV is HSE06's by our DFT code.", "As the Fermi level rises through the gap, the defect's charge goes from 0 to −1. (0/−1) is shallow: no deeper state of its hole was found, and a hydrogen-like model with a calculated band mass of 0.3 free-electron masses binds it by roughly 0.016 eV. No positive state was found to be stable in the gap.", "Counting from the valence-band top, the study from r²SCAN's energies, in the same gap, has (0/−1) shallow, about 0.016 eV from the valence-band top by a hydrogen-like model.", "At a charge of −1, it has 3 Cu at 3.04 Å, 6 As at 3.11 to 3.34 Å, 3 Mg at 3.85 to 3.87 Å and 1 Sr at 3.97 Å, where Sr had 6 As at 3.18 to 3.27 Å, 3 Cu at 3.27 Å and 3 Mg at 3.75 Å.", "In HSE06 some of the charge is in a band at a charge of 0, so that state is left out.", "These further numbers aren't settled. A state at a charge of 0 isn't counted, since some of the charge is in a band. If it is counted, then by HSE06's own states, at 0 and −1, (0/−1) lies 0.10 eV inside the valence band. The energy of so spread a hole depends on the cell. At its one k-point, the perfect crystal's highest filled level lies 0.38 eV below the valence-band top, and the hole gains up to 0.07 eV by exchange with itself.", "The remaining notes are on the crystal's structure and ground state.", "At its size, the gap in r²SCAN is typically 20 to 40% too narrow, by our tests, and can be under half the real one."], "on_the_method": {"known_error": "Only two deep acceptors' levels were checked, which were 0.06 and 0.13 eV deeper than measured."}}, "run_times": {"this_property": ["Our DFT code, r²SCAN single point (11 atoms, 54 k-points): 9 s on 4 vCPUs (AMD EPYC).", "Our DFT code, HSE06 single point with band energies, 2 runs (11 atoms, 98 k-points, bands at 1 k-point): 71 to 73 s each on 16 vCPUs (AMD EPYC).", "Our DFT code, r²SCAN single point with band energies (11 atoms, 98 k-points, bands at 4 k-points): 9 s on 4 vCPUs (AMD EPYC).", "Our DFT code, r²SCAN DFPT Γ-point phonons, permittivity and Born charges with their ground state (11 atoms, 98 k-points, 242-point k-mesh for the density and further k-points of its own for the field's response): 2.4 min on 16 vCPUs (AMD EPYC).", "pydefect, finite-size charge corrections, 9 runs: 2 to 3 s each on 4 vCPUs, summing to 22 s.", "Its runs, timed or not, include those on the perfect crystal, and the semilocal search for the defect's structures."]}}